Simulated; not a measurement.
{"formula": "BaSe", "space_group": "R3m", "property": "orbital make-up of the electronic states", "method": {"name": "r²SCAN+rVV10, with Löwdin's projections of the states", "program": "our DFT code", "known_error": "In our tests on 61 crystals, our DFT code and VASP agreed within 0.05 eV on a centre and 1 point on a share nine times in ten, but another choice of orbitals often changes a share by 10 to 60% of itself, and typically moves a centre by 0.1 eV, or by 0.3 for an early metal's d and 0.7 for a metal's p."}, "notes": ["Our DFT code projects the states on free atoms' orbitals, made orthogonal by Löwdin's method, and our own script averages over energy, so counts and shares are approximate.", "A shell's centre is the mean energy of the middle 80% of its filled states, over all its element's atoms, and its marks are the means around their 10% and 90% points. Its count includes its share of the bonds, so a formally empty shell has one too.", "Energies are from the valence-band top, and states are counted down to −17 eV. A shell may have gaps between its marks, so its centre is a mean and needn't be a level. Weight in a distant band can pull a mark far out, and the centre too.", "The shares of the highest filled and the lowest empty state are means over any states that are degenerate with them. Those within 0.3 eV can differ, since a flatter band nearby can outweigh that state.", "The rest of the states lies in shells that aren't named, such as most elements' outer s, or in no orbital, as between the atoms. Most metals' empty p shells aren't projected on, so their neighbours' counts and shares take in part of that weight.", "The empty d shell of Ba is projected on for the shares, and not for the counts.", "The d shell of Ba is wide enough to take in part of the neighbours' states, so its weight in the filled states can be too high.", "These states are calculated without spin–orbit coupling, which would split Ba 5p and Se 4p.", "The remaining notes are on the crystal's structure and ground state.", "The gap in r²SCAN+rVV10 is typically 20 to 30% too narrow, by our tests."], "structure": {"cell": {"a": 4.562, "c": 23.98}, "sites": [["Ba", "3a", 0, 0, 0], ["Ba", "3a", 0, 0, 0.1688], ["Se", "3a", 0, 0, 0.4167], ["Se", "3a", 0, 0, 0.5852]], "relaxed_in": "r²SCAN+rVV10", "starting_structure": "a calculated one from the Alexandria database"}, "values": {"filled_shells": {"Ba 5p": {"electrons_per_atom": 6.0, "centre_eV": -12.22, "lower_mark_eV": -12.8, "upper_mark_eV": -11.3}, "Se 4p": {"electrons_per_atom": 5.5, "centre_eV": -0.99, "lower_mark_eV": -1.7, "upper_mark_eV": -0.4}}, "shares_within_0.3_eV_of_the_valence_band_top_percent": {"Se 4p": 90, "Ba 5d": 7, "the rest": 3}, "shares_within_0.3_eV_of_the_conduction_band_bottom_percent": {"Ba 5d": 92, "Se 4p": 3, "the rest": 5}, "shares_of_the_highest_filled_state_percent": {"Se 4p": 96, "the rest": 4}, "shares_of_the_lowest_empty_state_percent": {"Ba 5d": 95, "Se 4p": 1, "the rest": 4}}, "ground_state": {"method": "r²SCAN+rVV10", "program": "our DFT code", "energy_above_hull_meV_per_atom": 80, "magnetic_order": "none"}, "notes_on_the_results": {"notes": ["The highest energy at which Ba 5p holds most of the states is −11.90 eV, and the next band begins 0.55 eV above that.", "The remaining notes are on the crystal's structure and ground state.", "The crystal lies 80 meV per atom above another structure of this formula, a measured one (COD 9008601) in space group Fm-3m."]}, "run_times": {"this_property": ["Our DFT code, r²SCAN+rVV10 single point with density of states, 2 runs (4 atoms, 7×7×7 k-mesh, 14×14×14 k-mesh for the density of states): 15 to 18 s each on 16 vCPUs.", "Of these, the runs added for the analysis of the shells (methods run: r²SCAN+rVV10) used 4.8 vCPU-minutes.", "Of these, the runs added for the analysis of the band edges (methods run: r²SCAN+rVV10) used 4.0 vCPU-minutes.", "A calculation may also rest on runs that weren't added for it."]}}